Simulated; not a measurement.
{"formula": "Bi2O3", "space_group": "P2_1/c", "property": "refractive index and optical absorption", "method": {"name": "r²SCAN with spin–orbit coupling, by independent particles, with the shift that would give HSE06's gap without the coupling, and without excitons, local fields or phonons", "program": "dft", "known_error": "In our tests it missed 15 measured gaps of compounds of Tl, Pb or Bi by 0.4 eV on average, mostly too low, and eight refractive indices were 4% too high."}, "notes": ["Each transition is smeared by 0.1 eV, which limits how well an onset is placed.", "The remaining notes are on the crystal's structure and ground state.", "With spin–orbit coupling a gap in r²SCAN is usually too narrow, so it needn't be nearer the real one than the gap without."], "structure": {"cell": {"a": 5.87, "b": 8.222, "c": 7.514, "beta": 112.94}, "sites": [["Bi", "4e", 0.0239, 0.1821, 0.3623], ["Bi", "4e", 0.4589, 0.5419, 0.723], ["O", "4e", 0.232, 0.5288, 0.9911], ["O", "4e", 0.2652, 0.5478, 0.3731], ["O", "4e", 0.277, 0.1963, 0.2084]], "relaxed_in": "r²SCAN", "starting_structure": "a measured one from the Crystallography Open Database"}, "values": {"refractive_index_at_long_wavelengths": 2.45, "electronic_permittivity": 6.0, "refractive_index_at_589_nm": 2.6, "refractive_index_at_589_nm_by_polarisation": {"along b": 2.51, "at 8° from c": 2.6, "nearly perpendicular to the bc plane": 2.67}, "birefringence_at_long_wavelengths": 0.138, "birefringence_at_589_nm": 0.161, "abbe_number": 12, "onset_of_direct_absorption_at_1_per_μm_eV": 3.25, "onset_above_band_gap_eV": 0.16, "onset_of_direct_absorption_at_10_per_μm_eV": 3.52, "direct_absorption_at_589_nm_per_μm": 0, "efficiency_of_an_ideal_solar_cell_0.5_μm_thick_by_direct_absorption_percent": 2.3}, "measured": ["The measured optical gap is 2.79 eV, at an unstated temperature, by diffuse reflectance, on a powder of microrods, taken here to be of the form with space group P2_1/c (Ma et al., Materials, 2024).", "A measured optical gap includes the effect of vibrations, which usually narrow it, by as much as 1 eV in the widest gaps. The exciton's binding lowers it too, and only some calculations include that. It can lie above a calculated one where the gap is indirect or forbidden, or where it is read from a Tauc plot, which depends on the kind of transition that is assumed.", "Measured: refractive index 2.45 (at 589 nm).", "Measured: refractive index 2.45 (monoclinic, at 589 nm, only one index listed).", "Measured: refractive index 2.42 (α (bismite), at 589 nm)."], "ground_state": {"method": "r²SCAN", "program": "dft", "energy_above_hull_meV_per_atom": 0, "magnetic_order": "none"}, "notes_on_the_results": {"notes": ["Every transition is moved up by 0.62 eV, which without the coupling would make the least direct gap 3.59 eV, as in HSE06. The coupling narrows r²SCAN's least direct gap by 0.34 eV, to 2.63 eV, which the shift makes 3.25 eV. It narrows r²SCAN's band gap by 0.28 eV, and the same change turns the 3.37 eV in HSE06 into 3.09 eV.", "The polarisations' onsets lie close together: their spread, from where one reaches 1 per μm to where all do, is 0.07 eV.", "Up to 10 eV, the mean ε₂, smoothed, has peaks of 8.2 at 5.3 eV and 7.0 at 6.6 eV.", "Sunlight (AM1.5G) offers 1.4 mA/cm² above the band gap of 3.09 eV, of which a film 500 nm thick on a mirror, with no reflection at its front, absorbs 0.9. With only the radiative loss of a perfect absorber with that gap, a film's efficiency would be 2.3%.", "Without the coupling, by the same functional and shift, absorption would reach 1 per μm at 3.60 eV, which is 0.23 eV above its band gap of 3.37 eV; the spread between polarisations would be 0.20 eV; the index at 589 nm would be 2.51; the Abbe number would be 15.8; a film's efficiency would be 0.8%.", "The remaining notes are on the crystal's structure and ground state.", "Without spin–orbit coupling, a wide gap in r²SCAN of an oxide of Bi is typically within about 10% of the measured edge of absorption."]}, "run_times": {"this_property": ["r²SCAN single point (20 atoms, 36 k-points): 15 s on 4 vCPUs (Intel Xeon).", "HSE06 single point with band energies (20 atoms, 36 k-points, bands at 4 k-points): 4.2 min on 16 vCPUs (Intel Xeon).", "r²SCAN+SOC single point with band energies (20 atoms, 36 k-points, with a search for the band edges): 17 min on 16 vCPUs (Intel Xeon).", "r²SCAN+SOC single point with independent-particle optics (20 atoms, 24 k-points, 192-point k-mesh for the optics, 136 empty bands): 17 min on 16 vCPUs (Intel Xeon).", "r²SCAN single point with independent-particle optics (20 atoms, 24 k-points, 192-point k-mesh for the optics, 68 empty bands): 92 s on 16 vCPUs (AMD EPYC).", "r²SCAN single point with independent-particle optics (20 atoms, 48 k-points, 68 empty bands): 14 min on 4 vCPUs (Intel Xeon).", "Together these used 11 vCPU-hours."]}}